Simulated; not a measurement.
{"material": "amorphous Si₇₉Zr₂₁ oxynitride with 56% N", "family": "silicate glasses and oxynitrides", "design": {"base": "Si", "second": "Zr", "second_percent": 21, "third": null, "third_percent": 0, "fourth": null, "fourth_percent": 0, "nitrogen": 56}, "nominal_atomic_percent": {"N": 34.15, "O": 26.83, "Si": 30.83, "Zr": 8.2}, "method": "The learned potential PET-MAD-S 1.6 cooled 6 melts of about 102 atoms (starting temperature 3700 to 4400 K) at 82 to 97 K/ps, with its pressure corrected to DFT's, to 45% of their starting temperature, and then to 300 K in a few ps. r²SCAN+rVV10 then relaxed each glass's atoms and volume at 0 K. Springs kept the hot anions from pairing. So fast a quench leaves more disorder than a real glass has, and the composition may really crystallise or unmix. VASP then calculated the cells in r²SCAN+rVV10 at one k-point, without spin. A cell counts as relaxed if no force is over 0.15 eV/Å. A learned potential proposes how the ions follow a strain or a field, and directions in which it slides are pinned. That can leave one cell's modulus a fifth too high. The moduli are Voigt's averages, an upper bound. Neighbours are counted within 1.32 times the cation's usual distance to its three nearest anions, and their means are over the cations. The mean bond length averages each kind of bond's median. The formation energy is from the elements' crystals and molecules, whose runs had their own cutoff and k-meshes, with no correction. The electrons' responses are plain r²SCAN's. The spectrum is of independent electrons on a finer mesh, with the empty bands raised by HSE06's shift. Tauc's line is fitted where α is 30,000 to 200,000 per cm, and no gap is given where it ends well below the cells' lowest transitions. The index is at 633 nm, from ε∞ in a finite field, with that spectrum's dispersion.", "check_against_measurements": {"summary": "Against measurements on dense films and bulk glasses of oxides and oxynitrides, this method's mean error, and its root-mean-square error in a change, were: density 1% low and 5% (45 cases); Young's modulus 18% low and 21% (29 cases); index 1% high and 3% (34 cases); dielectric constant κ 3% low and 37% (76 cases); Tauc gap 13% low and 23% (31 cases, and 1 with no value). Over amorphous materials of all sorts, they were 1% high and 2% for 50 bond lengths, and 1% high and 13% for 53 coordination numbers. No formation energy or thermal conductivity was compared.", "properties": {"density": {"bar": "met", "least_change_taken_as_resolved": "12%"}, "Young's modulus": {"bar": "missed, with an error in a change of 21% (23% among films), against a bar of 11% and 64% for predicting no change", "least_change_taken_as_resolved": "26%"}, "refractive index": {"bar": "missed, with an error in a change of 4.1% among films, against a bar of 3.5% and 19% for predicting no change", "least_change_taken_as_resolved": "7%"}, "dielectric constant κ": {"bar": "missed, with an error in a change of 37% (45% among films), against a bar of 15% and 90% for predicting no change", "least_change_taken_as_resolved": "45%"}, "Tauc gap": {"bar": "missed, with an error in a change of 23%, against a bar of 9% and 39% for predicting no change", "least_change_taken_as_resolved": "26%"}, "mean bond length": {"bar": "missed, with an error in a change of 2.7% among films, against a bar of 2% and 22% for predicting no change", "least_change_taken_as_resolved": "4%"}, "mean coordination number": {"bar": "missed, with an error in a change of 13% (15% among films), against a bar of 10% and 69% for predicting no change", "least_change_taken_as_resolved": "17%"}}}, "density_g_per_cm3": {"mean": 3.461, "standard_error": 0.039, "cells": 6}, "youngs_modulus_gpa": {"mean": 160.055, "standard_error": 5.447, "cells": 6}, "refractive_index": {"mean": 1.996, "standard_error": 0.012, "cells": 4}, "static_dielectric_constant": {"mean": 9.81, "standard_error": 0.337, "cells": 4}, "tauc_gap_ev": {"mean": 3.533, "standard_error": 0.101, "cells": 4}, "mean_coordination": {"mean": 4.37, "standard_error": 0.014, "cells": 6}, "mean_bond_length_angstrom": {"mean": 1.83, "standard_error": 0.004, "cells": 6}, "formation_energy_ev_per_atom": {"mean": -1.962, "standard_error": 0.003, "cells": 6}, "reuss_lower_bound_on_youngs_modulus_gpa": 153.837, "neighbours": {"N": {"Si": {"number": 2.38, "median_distance_angstrom": 1.729}, "Zr": {"number": 0.764, "median_distance_angstrom": 2.191}}, "O": {"Si": {"number": 1.573, "median_distance_angstrom": 1.64}, "Zr": {"number": 0.78, "median_distance_angstrom": 2.153}}, "Si": {"N": {"number": 2.633, "median_distance_angstrom": 1.729}, "O": {"number": 1.372, "median_distance_angstrom": 1.64}}, "Zr": {"N": {"number": 3.18, "median_distance_angstrom": 2.191}, "O": {"number": 2.56, "median_distance_angstrom": 2.153}}}, "spectrum": {"note": "Near and below the gap it includes the defect states that so fast a quench leaves.", "photon_energy_ev": [2.5, 3.0, 3.5, 4.0, 4.5, 5.0, 5.5, 6.0, 6.5], "epsilon_2": [0.0, 0.0, 0.006, 0.134, 0.441, 0.916, 1.327, 1.847, 2.215]}, "notes_on_the_results": {"remarks": ["HSE06's highest filled and lowest empty levels at Γ, which may be a defect's, lie 3.93, 3.64, 3.30, 3.71 eV apart in the cells. It puts the six levels on each side of the gap 0.97 eV further apart, on average, than r²SCAN does.", "Tauc's line is fitted to the cells' mean r²SCAN spectrum of independent electrons, raised by that much, where α is 30,000 to 200,000 cm⁻¹. α first reaches 10,000 cm⁻¹ at 4.00 eV and 100,000 cm⁻¹ at 5.00 eV.", "The cells' own indices are 1.998, 1.996, 1.964, 2.025, and those cells' mean density is 3.468 g/cm³."]}, "run_times": ["melt and quench on the learned potential PET-MAD-S 1.6 (with VASP's single points, to correct its pressure), 6 runs (100 to 105 atoms): 4,110 to 6,162 s each on 4 vCPUs (AMD EPYC, Intel Xeon).", "r²SCAN+rVV10 relaxation in VASP, 6 runs (100 to 105 atoms): 345 to 491 s each on 16 vCPUs (AMD EPYC).", "r²SCAN response to a field in VASP, 4 runs (100 to 105 atoms): 1,441 to 1,636 s each on 16 vCPUs (AMD EPYC).", "r²SCAN+rVV10 force constants in VASP, 4 runs (100 to 105 atoms): 414 to 566 s each on 16 vCPUs (AMD EPYC, Intel Xeon).", "r²SCAN+rVV10 elastic constants in VASP, 6 runs (100 to 105 atoms): 651 to 5,944 s each on 16 vCPUs (AMD EPYC, Intel Xeon).", "HSE06 levels in VASP, 4 runs (100 to 105 atoms): 132 to 183 s each on 16 vCPUs (AMD EPYC, Intel Xeon).", "r²SCAN optical spectrum in VASP, 4 runs (100 to 105 atoms): 463 to 571 s each on 16 vCPUs (AMD EPYC, Intel Xeon)."]}